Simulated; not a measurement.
{"formula": "Sr2Pt6AlB", "space_group": "R-3m", "property": "optical response and colour of a metal", "method": {"name": "r²SCAN", "program": "dft", "known_error": "In our tests on 21 metals, its reflectance near 633 nm missed the measured one by 4 percentage points in the median, but by 19 to 28 in copper, TiN and AuAl₂, and in an earlier test by 38 in VN."}, "notes": ["The spectrum is that of independent particles, without local fields or spin–orbit coupling. The free electrons' damping isn't calculated, but taken as 0.1 eV. The transitions between bands are smeared by 0.1 eV, and their lifetimes, which would smooth peaks and dips, are left out.", "A reflectance is a flat surface's at normal incidence, and the colour is that of its mirror reflection in daylight. They and ε are means over polarisations. The film is free-standing and has that mean ε, and the sunlight is AM1.5G. The sphere is far smaller than the wavelength, and a value for a range is a mean over photon energy.", "The lowest plasmon is taken as the first energy at which ε₁ rises through zero with an ε₂ under 2, or under 5 if that zero is sharp. The strongest peak of energy loss can lie far higher. Over 8 eV ε₁ often grazes zero, so the plasmon can be many eV wide, and another zero could have counted. Its energy hasn't been tested against measurement."], "structure": {"cell": {"a": 5.813, "c": 18.937}, "sites": [["Sr", "6c", 0, 0, 0.2867], ["Pt", "18h", 0.1558, 0.8442, 0.1064], ["Al", "3a", 0, 0, 0], ["B", "3b", 0, 0, 0.5]], "relaxed_in": "r²SCAN", "starting_structure": "a calculated one from the Alexandria database"}, "values": {"unscreened_plasma_energy_of_free_electrons_eV": 3.63, "least_unscreened_plasma_energy_over_polarisations_eV": 2.69, "polarisation_of_plasmon_and_onset": "across c", "lowest_plasmon_eV": 12.64, "interband_onset_eV": null, "reflectance_percent": {"450 nm": 53, "550 nm": 55, "633 nm": 58, "650 nm": 58}, "permittivity_at_633_nm": {"ε1": -0.39, "ε2": 24}, "interband_ε2": {"0.5 eV": 28, "0.75 eV": 17, "1 eV": 15, "1.25 eV": 25, "1.5 eV": 28, "2 eV": 23, "3 eV": 13, "5 eV": 5.5}, "plasmonic_quality_−ε1/ε2_at_633_nm": 0.02, "colour_CIELAB": {"L*": 79, "a*": 2, "b*": 3, "C*": 4}, "sunlight_absorbed_by_an_opaque_piece_percent": 46, "daylight_through_a_10_nm_film_percent": 25, "width_of_hyperbolic_range_eV": 0.0, "absorption_of_a_small_sphere_in_water_um2_per_um3": {"400 to 700 nm": 16, "700 to 1350 nm": 3.9}, "mean_interband_ε2_from_800_to_2500_nm": 21}, "ground_state": {"method": "r²SCAN", "program": "dft", "energy_above_hull_meV_per_atom": 72, "magnetic_order": "none"}, "notes_on_the_results": {"notes": ["The free electrons' plasma energy is 3.63 eV (4.0 across c and 2.7 along c). The plasmon is given for light polarised across c, where the crystal conducts best. That polarisation's ε₁ first rises through zero at 0.85 eV, but with an ε₂ of 20 that is too damped to count as a plasmon. The lowest zero that is sharp, or has little loss, is the plasmon at 12.64 eV.", "Up to 8 eV, the mean ε₂ of the transitions between bands has a local peak of 28 at 1.5 eV. For light polarised across c, the ε₂ of the transitions between bands is already over 1 at 0.3 eV, the lowest energy that is looked at, so no onset is given. A clear window, in which it stays under 1 just above the plasmon, is looked for only where the plasmon lies under 5 eV.", "At 633 nm, by axis, ε is −5.9 + 25i across c and 11 + 24i along c. Depending on the polarisation, it reflects 62% across c and 52% along c, a contrast of 10 points.", "The absorption of a small sphere of it in water has no strong, clear peak between 0.5 and 5 eV, but rises to 72 μm² per μm³ by 5 eV. The sphere's plasmon needs ε₁ near −3.5 and a small ε₂.", "From 1.60 eV to 2.89 eV, ε₁ is negative for one polarisation and positive for another, and that is the widest of several such stretches. But to count as hyperbolic it has to be larger in size than ε₂ in both, and no such range is 0.05 eV wide. Within that stretch it comes nearest at 2.24 eV, where ε is −6.2 + 16i across c and 7.2 + 19i along c."]}, "run_times": {"this_property": ["r²SCAN single point with independent-particle optics (10 atoms, 432 k-points, 163 bands, k·p interpolation between the k-points): 3.7 min on 4 vCPUs (Intel Xeon)."]}}